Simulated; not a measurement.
{"fragment": "RhF6", "formula": "RhF6", "covered_by": "NH*, 6 in the cell, or 6.0 a nm²", "face": "Rh(111)", "about": "Part of a network of reactions for the thermal atomic layer deposition of Rh on itself. The slab was cut from the crystal at rev-vdW-DF2's lattice (a = 3.811 Å), and is 6.6 Å thick, with its lowest 50% of atoms held. In rev-vdW-DF2's tests of this slab with Cl, CO and an adatom, a finer k-mesh than the energies' moved an energy of adsorption by up to 0.01 eV (0.6%), a wider cell (where the site was the same) by 0.04 eV (2.1%), and more held layers by 0.06 eV (3.0%), where the percentages are of those energies' mean size. The clean slab has no moment in rev-vdW-DF2, but r²SCAN+rVV10 has a magnetic state that is 3 meV an atom lower, which isn't used.", "method": "Plane-wave PAW DFT in our DFT code. rev-vdW-DF2 made the structures and vibrations, from starts that learned potentials proposed, and r²SCAN+rVV10, optB88-vdW and RPBE are single points on those structures. optB88-vdW is close kin to rev-vdW-DF2, so their agreement shows little. RPBE has no dispersion, so it binds large fragments too weakly, to the slab and to each other. A star marks what is adsorbed. Energies are electronic, with no zero-point energy unless they say so. PET-MAD ran with D3 dispersion. The slab is Rh64, with its lowest 32 atoms held, in a cell of 1.01 nm² by 25 Å, with a dipole correction. Its k-mesh is 2×2 shifted for structures and 3×3 shifted for energies, which are extrapolated from a Gaussian smearing of 0.2 eV. Each energy had a search for lower electronic states. rev-vdW-DF2's also tested for a magnet, and the other methods have spin only where it found one. In a bond or a structure the slab's atoms are marked (s) and the layer's (l), and z is from the slab's highest atom under the layer alone. Atoms count as bonded within 1.22 times the sum of their covalent radii plus 0.1 Å, and hollows of different stacking aren't told apart. Wavenumbers are with the slab held still, so by the reduced mass the stretch of a bond to one of its atoms is too low, by up to about half where that atom is much the lighter. The layer is held still too, so the stretch of a heavy atom's bond to one of its light atoms can be several times too low. The layer's copies are spectators, and whatever the equation names is added to them. Every structure has that same count, which stay whole on the slab but are arranged anew, and its energy is taken against the layer alone, as its own search arranged it, which needn't be the lowest way. What is added can squeeze the spectators into the rest of a small cell, which can cost more than on a wide face at this coverage. Only a metal atom that is added, bare or in a complex, may bond to spectators, and not if one of its ligands is their like. Any other bond to one counts as another species, and so as another step. Whether such a layer would form, or last at a process's temperature, isn't tested here.", "the_layer_alone_in_rev-vdW-DF2": {"copies_by_their_bonds": {"N to 3 Rh": 6}}, "known_errors": ["Against 9 binding energies of H, O and small molecules on Ru, Rh and Ir, derived from measurements, the mean absolute error was 0.33 eV (29% of the mean size) in rev-vdW-DF2, 0.49 (43%) in r²SCAN+rVV10, 0.33 (29%) in optB88-vdW and 0.29 (25%) in RPBE. In rev-vdW-DF2, all of them were too strong. RPBE's error is mostly that of NH₃ and two alkanes, which it binds too weakly or not at all. In rev-vdW-DF2, 7 differences between them of over 0.2 eV (0.61 on average) were 25% off, and 100% had the right sign. So rev-vdW-DF2 missed our pass mark (0.2 eV and 25%, with differences under 50% off and 85% right in sign). Trends between faces are barely tested. No measured case had a halogen, a precursor or a large ligand, or was on Mo or a compound.", "In all 26 whole reactions that were checked against tabulated enthalpies (of metal halides, carbonyls and RuO₄), all four methods put the way from the gaseous precursor to the film too far uphill, by a mean 1.6 to 1.9 eV a molecule (47% to 57% of the mean size). Their spread doesn't show this error, and how it's shared among the steps is unknown.", "That check is of clean faces. Among spectators only two values were checked, water's binding among O on Ru and CO's barrier to burning among O on Rh (with 0.44 of a layer, against the measured 0.5), and the mean absolute error was 0.18 eV (20% of the mean size) in rev-vdW-DF2, 0.33 (37%) in r²SCAN+rVV10, 0.18 (21%) in optB88-vdW and 0.27 (30%) in RPBE. These are too few for a pass.", "A lower arrangement may exist. A fragment that is no step's reactant has seldom had such a start.", "Of 161 random states and tops on covered faces, a search twice as long from another seed found one lower by over 0.1 eV for 29 (18%), by 1.12 eV at most, and only a higher one for 25. It found one for 1 of the 2 that had none.", "In 14 random cases with no spin in the narrower cells, VASP's r²SCAN+rVV10 gave the saddles' heights over their two ends within 0.008 eV of this program's on average (1.0% of their mean size), and 0.04 eV at worst."], "search": "The learned potential PET-MAD relaxed 56 starts, and then 48 changes to the lowest. The starts brought the free molecule down onto the layer or into a hole in it, or took its poses from the clean face, so a lower form may lie behind a barrier. Some were set aside, as a spectator broke up (4 starts); it bonded to a spectator (1 start). Another learned potential relaxed the lowest again. DFT relaxed 5 of the proposed structures.", "reaction": "RhF6(g) → RhF6*", "its_energy_eV": {"covered": {"rev-vdW-DF2": -4.77, "r²SCAN+rVV10": -5.46, "optB88-vdW": -5.07, "RPBE": -3.51, "range": "1.95 eV, 41% of their mean size (0.69 eV without RPBE)", "signs": "agree"}, "clean": {"rev-vdW-DF2": -4.08, "r²SCAN+rVV10": -4.72, "optB88-vdW": -4.31, "RPBE": -3.06}}, "rise_from_the_clean_face_eV": {"rev-vdW-DF2": -0.69, "r²SCAN+rVV10": -0.74, "optB88-vdW": -0.77, "RPBE": -0.45, "range": "0.32 eV, 48% of their mean size (0.08 eV without RPBE)", "signs": "agree"}, "entrance": "PET-MAD pressed the molecule through the layer onto the slab and lifted it off in several ways, and DFT relaxed only the highest point of the lowest one or two, with the height of its centre held and springs that keep its bonds from stretching far, which can raise it. A point whose layer then moved by over 0.8 Å is passed over, so the easiest way in may be lower. It lay 3.7 Å from the slab, and at -2.62 eV against the free molecule in rev-vdW-DF2. So no clear barrier over the gas was seen, but the potential may hide one further in. In rev-vdW-DF2 it takes 0.9 eV/Å to hold it there, so it's on a steep slope, and the top lies elsewhere.", "in_rev-vdW-DF2": {"bonded": "F to 1 Rh (×3)", "bonded_on_the_clean_face": "F to 1 Rh (×3)", "bonds_to_the_slab_Å": {"F2–Rh(s)": [2.11], "F5–Rh(s)": [2.11], "F7–Rh(s)": [2.11]}, "own_bonds_Å": {"Rh1–F2": 2.01, "Rh1–F3": 1.89, "Rh1–F4": 1.89, "Rh1–F5": 2.01, "Rh1–F6": 1.89, "Rh1–F7": 2.01}, "bader_charge_e": -1.59, "bader_charges_e": {"Rh1": 1.83, "F2": -0.61, "F3": -0.53, "F4": -0.53, "F5": -0.61, "F6": -0.53, "F7": -0.61}, "work_function_eV": {"the_layer_alone": 3.56, "with_it": 6.58}, "moment_of_the_cell_μB": 0.75, "wavenumbers_cm-1": "46 46 58 98 104 105 187 188 191 212 212 237 305 329 329 427 427 433 578 578 600", "to_the_nearest_spectators_Å": ["F2–N(l) 2.86", "F5–N(l) 2.86", "F7–N(l) 2.86"], "structure_Å": "Rh1 0.00 0.00 3.06; F2 1.43 -0.81 1.91; F3 0.04 -1.59 4.08; F4 1.36 0.84 4.07; F5 -1.41 -0.84 1.91; F6 -1.40 0.76 4.07; F7 -0.02 1.64 1.90; Rh(s) 1.36 -0.71 -0.20; Rh(s) -1.28 -0.83 -0.20; Rh(s) -0.05 1.52 -0.20; N(l) 3.86 -2.14 1.18; N(l) -3.78 -2.27 1.18; N(l) -0.07 4.40 1.18"}, "notes_on_the_results": {"doubts": ["RhF6* has a moment, but r²SCAN+rVV10 would make the whole slab a magnet. So that method ran without spin, and its energy includes rev-vdW-DF2's change with spin, of -0.03 eV.", "RhF6* on the clean face has a moment, but r²SCAN+rVV10 would make the whole slab a magnet. So that method ran without spin, and its energy includes rev-vdW-DF2's change with spin, of -0.07 eV."]}, "run_times": ["a search for a fragment's layers with the learned potential PET-MAD (104 atoms): 1,187 s on 16 vCPUs (AMD EPYC).", "anneals by molecular dynamics, and relaxations with a learned potential, and not DFT (76 atoms): 93 s on one shared H100.", "relaxations with a learned potential, and not DFT, 2 runs (76 to 83 atoms): 1 to 2 s each on one shared H100.", "rev-vdW-DF2 relaxation of a slab in our DFT code, 10 runs (76 to 83 atoms): 37 to 645 s each on 16 vCPUs (AMD EPYC, Intel Xeon).", "rev-vdW-DF2 single point on a slab in our DFT code, with a search for lower electronic states, 9 runs (76 to 83 atoms): 21 to 975 s each on 16 vCPUs (AMD EPYC, Intel Xeon).", "a search for a fragment's poses with the learned potential PET-MAD (71 atoms): 843 s on 16 vCPUs (AMD EPYC).", "a search for a fragment's poses among spectators with the learned potential PET-MAD (83 atoms): 633 s on 16 vCPUs (AMD EPYC).", "r²SCAN+rVV10 single point on a slab in our DFT code, with a search for lower electronic states, 4 runs (76 to 83 atoms): 142 to 308 s each on 16 vCPUs (AMD EPYC, Intel Xeon).", "optB88-vdW single point on a slab in our DFT code, with a search for lower electronic states, 4 runs (76 to 83 atoms): 52 to 293 s each on 16 vCPUs (AMD EPYC, Intel Xeon).", "RPBE single point on a slab in our DFT code, with a search for lower electronic states, 4 runs (76 to 83 atoms): 48 to 290 s each on 16 vCPUs (AMD EPYC, Intel Xeon).", "rev-vdW-DF2 force constants of an adsorbate by finite differences in our DFT code, 2 runs (83 atoms): 700 to 2,034 s each on 16 vCPUs (Intel Xeon).", "rev-vdW-DF2 relaxation with a molecule's height held in our DFT code, with the learned potential PET-MAD choosing the steps (83 atoms): 438 s on 16 vCPUs (AMD EPYC)."]}